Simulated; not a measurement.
{"formula": "C17H18O3", "space_group": "P-1", "property": "refractive index and optical absorption", "method": {"name": "r²SCAN+rVV10 by independent particles, moved to HSE06's gap, without excitons, local fields, phonons or spin–orbit coupling", "program": "dft", "known_error": "In our tests on three crystals of molecules or rare-gas atoms the refractive index was 6 to 9% too high, partly because their relaxed cells are denser than the measured ones."}, "notes": ["Local fields, which are strong in a molecule or a molecular ion, would lower the index most along its bonds, and can halve the birefringence, though they hardly changed a carbonate's.", "The onsets rest on HSE06's gap, which is too narrow in such crystals, and leave out excitons, which lower a real edge and so take back much of that error, or reverse it. In our two tests, that gap lay 0.3 and 0.4 eV above the measured edge of absorption.", "Coordinates of k are in the reciprocal axes of the conventional cell.", "The remaining notes are on the crystal's structure and ground state.", "In a crystal of molecules, the gap in r²SCAN+rVV10 was typically 35 to 45% narrower than by G₀W₀ in our tests."], "caution": "Some of these results are doubtful; see the notes after them.", "values": {"refractive_index_at_long_wavelengths": 1.74, "electronic_permittivity": 3.02, "refractive_index_at_589_nm": 1.78, "refractive_index_at_589_nm_by_polarisation": {"at 5° from b": 1.59, "at 15° from a": 1.8, "at 13° from c": 1.93}, "birefringence_at_long_wavelengths": 0.295, "birefringence_at_589_nm": 0.347, "abbe_number": 22, "onset_of_direct_absorption_at_1_per_μm_eV": 3.62, "onset_above_band_gap_eV": 0.17, "onset_of_direct_absorption_at_10_per_μm_eV": 4.38, "direct_absorption_at_589_nm_per_μm": 0, "efficiency_of_an_ideal_solar_cell_0.5_μm_thick_by_direct_absorption_percent": 0.7}, "structure": {"cell": {"a": 6.182, "b": 9.144, "c": 11.666, "alpha": 87.42, "beta": 88.63, "gamma": 86.6}, "sites": [["C", "2i", 0.0272, 0.252, 0.4312], ["C", "2i", 0.0224, 0.915, 0.1997], ["C", "2i", 0.0643, 0.8701, 0.3262], ["C", "2i", 0.0695, 0.2607, 0.3137], ["C", "2i", 0.0738, 0.5889, 0.154], ["C", "2i", 0.0915, 0.31, 0.9027], ["C", "2i", 0.1436, 0.1949, 0.6314], ["C", "2i", 0.1672, 0.1731, 0.8364], ["C", "2i", 0.1931, 0.2136, 0.5088], ["C", "2i", 0.2078, 0.6608, 0.9795], ["C", "2i", 0.2481, 0.5719, 0.0853], ["C", "2i", 0.2615, 0.2256, 0.7222], ["C", "2i", 0.2785, 0.2296, 0.2707], ["C", "2i", 0.3323, 0.0824, 0.9091], ["C", "2i", 0.4023, 0.1813, 0.464], ["C", "2i", 0.4444, 0.1893, 0.3464], ["C", "2i", 0.4664, 0.4229, 0.6468], ["H", "2i", 0.0261, 0.9684, 0.8088], ["H", "2i", 0.0617, 0.7112, 0.7451], ["H", "2i", 0.0485, 0.5387, 0.2386], ["H", "2i", 0.1046, 0.963, 0.3758], ["H", "2i", 0.1369, 0.7258, 0.5363], ["H", "2i", 0.1665, 0.8968, 0.1451], ["H", "2i", 0.2013, 0.7886, 0.3332], ["H", "2i", 0.2365, 0.3679, 0.9211], ["H", "2i", 0.2549, 0.042, 0.9884], ["H", "2i", 0.3114, 0.2351, 0.179], ["H", "2i", 0.3087, 0.4746, 0.6231], ["H", "2i", 0.3957, 0.5046, 0.1], ["H", "2i", 0.3981, -0.0119, 0.8626], ["H", "2i", 0.3932, 0.8373, 0.6866], ["H", "2i", 0.4658, 0.1481, 0.9316], ["H", "2i", 0.4385, 0.4984, 0.3124], ["H", "2i", 0.4493, 0.6149, 0.4308], ["H", "2i", 0.4699, 0.856, 0.4775], ["O", "2i", 0.008, 0.7314, 0.9886], ["O", "2i", 0.3208, 0.6752, 0.8937], ["O", "2i", 0.4386, 0.305, 0.7294]], "relaxed_in": "r²SCAN+rVV10", "starting_structure": "a measured one from the Crystallography Open Database"}, "ground_state": {"method": "r²SCAN+rVV10", "program": "dft", "energy_above_hull_meV_per_atom": 191, "magnetic_order": "none"}, "notes_on_the_results": {"notes": ["Every transition is moved up by 0.91 eV, which makes the least direct gap 3.62 eV, as in HSE06. The band gap in HSE06 is 3.45 eV, and without phonons nothing is absorbed between the two.", "The transition across r²SCAN+rVV10's least direct gap, at the zone-boundary point k = (0, 0.5, 0), is forbidden or nearly so: its Kane energy 2|p|²/m is under 0.01 eV. The first transition at that point whose mean Kane energy is 1 eV or more lies 0.83 eV higher.", "Some polarisation reaches 1 per μm at 3.62 eV, but from 3.96 to 4.31 eV none does, and only at 4.97 eV do they all. The first polarisation lies at 32° from c and the last at 14° from b, 80° apart. In between, the strongest absorption falls back to 0.00 per μm, at 4.09 eV.", "Up to 11 eV, the mean ε₂, smoothed by 0.1 eV, has 5 peaks, of which the lowest in energy and the most prominent are 0.38 at 3.8 eV, 3.3 at 4.6 eV, 4.0 at 5.8 eV and 3.5 at 6.4 eV.", "A weaker band lies below the main absorption, and the onset at 1 per μm may be either's."]}, "run_times": {"this_property": ["HSE06 single point with band energies (76 atoms, 18 k-points, bands at 6 k-points): 45 s on 32 vCPUs (Intel Xeon).", "r²SCAN+rVV10 single point with independent-particle optics (76 atoms, 32 k-points, 273 bands, k·p interpolation between the k-points): 2.0 min on 16 vCPUs (Intel Xeon).", "r²SCAN+rVV10 single point with independent-particle optics (76 atoms, 32 k-points, 1 k-point for the optics, 103 empty bands): 67 s on 16 vCPUs (Intel Xeon).", "Together these used 73 vCPU-minutes."]}}